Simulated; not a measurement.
{"formula": "Nb2CS", "space_group": "P6_3/mmc", "property": "surface energy and work function", "of": {"face": "(1 0 -1 0)", "termination": "S (out of Nb2S), with 2 Nb (out of Nb2S) at 0.96 Å and 2 C at 1.92 Å beneath it as cut"}, "method": {"name": "r²SCAN on a slab", "program": "dft", "known_error": "In our r²SCAN tests, work functions were 0.2 eV too low on average and up to 0.7 (37 faces of 16 crystals), and five elements' mean surface energies within 21% of measurement; compounds' are untested."}, "notes": ["The surface stress is rough: in our test on one face of a metal, it went from 0.8 to 1.9 N/m with the mesh and the thickness.", "The cut isn't flat, but goes round some atoms.", "The cut breaks 31.3 Nb–Nb (2.90 to 3.33 Å), 10.4 Nb–C (2.21 Å) and 10.4 Nb–S (2.63 Å) bonds per nm², for the two new faces together.", "The slab is bare and stoichiometric. A learned potential (PET-OMat) chose its cut and starting positions, from which r²SCAN relaxed it. A reconstruction may have been missed, and no other thickness was tried."], "values": {"surface_energy_J_per_m2": 1.52, "work_function_eV": 4.08, "tensile_surface_stress_averaged_over_directions_N_per_m": 2.3, "outer_atoms_move_out_from_slab_middle_A": {"S": -0.03}}, "structure": {"cell": {"a": 3.325, "c": 11.542}, "sites": [["Nb", "4f", "1/3", "2/3", 0.5941], ["C", "2a", 0, 0, 0], ["S", "2c", "1/3", "2/3", 0.25]], "relaxed_in": "r²SCAN", "starting_structure": "a calculated one from the Materials Project", "slab": {"atoms": 32, "thickness_A": 11.5, "surface_cell": {"a": 3.33, "b": 11.54, "gamma": 90.0}}}, "ground_state": {"method": "r²SCAN", "program": "dft", "energy_above_hull_meV_per_atom": 17, "magnetic_order": "none"}, "run_times": {"this_property": ["The learned potential PET-OMat, first guess at the structure, which DFT may not use (8 atoms): 7 s on 4 vCPUs (Intel Xeon).", "The learned potential PET-OMat, screening and relaxations of candidate slabs, 3 runs (at most 112 atoms): from 42 s (1 face) to 3.4 min (13 faces) on 16 vCPUs, summing to 5.2 min.", "r²SCAN relaxation in a fixed cell (16 atoms, 77 k-points, cell with vacuum, 6 steps): 4 s on one H100 GPU.", "r²SCAN relaxation in a fixed cell, 2 runs (32 atoms, cell with vacuum): 33 s (44 k-points, 6 steps) and 1.7 min (33 k-points, 7 steps) on 16 vCPUs (AMD EPYC).", "r²SCAN single point, 4 runs: from 27 s (16 atoms, 1,020 k-points) to 90 s (32 atoms, 85 k-points, cell with vacuum) on 16 vCPUs, summing to 3.0 min.", "r²SCAN single point, 2 runs (8 atoms): 57 s (1,955 k-points) and 95 s (2,040 k-points) on 4 vCPUs (AMD EPYC).", "Together these used 2.9 vCPU-hours and 4 s of an H100.", "These runs were for 3 cuts of its faces together."]}}